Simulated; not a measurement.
{"material": "amorphous Be₀.₆Zr₀.₄O₁.₄ on 4H-SiC", "family": "amorphous insulators on GaN and silicon carbide", "design": {"channel": "4H-SiC", "host": "Be", "guest": "Zr", "share": 0.4, "nitrogen": 0}, "what": "one cell of amorphous Be₀.₆Zr₀.₄O₁.₄", "formula": "Be30Zr20O70", "method": "Quenched from the melt with the learned potential PET-MAD, which also gave the vibrations, and relaxed with its cell in r²SCAN (our DFT code). The gap with vibrations is from one snapshot, so its difference from the gap at rest is noisy. A gap is at Γ. It passes over one filled level for every 20 anions, and up to as many empty ones that are spread over fewer than ten atoms. The optical permittivity is from r²SCAN in VASP.", "check_against_measurements": {"summary": "Barriers for holes were compared with 18 photoemission values from three groups, mostly of simple oxides on GaN. A change of insulator within one group's values was 0.63 eV off, against 1.03 eV for predicting no change, but among the metal oxides alone it was hardly better than predicting no change. Barriers for electrons failed the same check (1.6 eV off, no better than no change), and oxynitrides, the interface's own dipole and the other properties are unchecked.", "properties": {"barrier for holes": {"bar": "missed, with an error in a change of 0.63 eV, where 0.5 was allowed and predicting no change gives 1.03", "least_change_taken_as_resolved": "0.65 eV"}}, "failed": {"barrier for electrons": "an error in a change of 1.63 eV, against a bar of 0.50 and 1.60 for predicting no change"}}, "known_limit": "Against 12 measured cases on GaN and SiC, ten of this method's conduction edges were within about 0.8 eV, as often high as low. MgO's was about 3 eV too low, and that of an oxide of Al and Ti 1.5 eV too high. So a change in the barrier for electrons between insulators was no better than predicting none.", "caveats": ["By our own rule, a cell is partly crystallised if its cations' strongest Bragg peak is over half a perfect crystal's. Glassy ones have 0.15 to 0.4 of it, and some lie between.", "The hybrid's gaps of these glasses can miss those of real films by about 2 eV either way. Silica's is 9.9 eV against a measured 8.9 (Afanas'ev and Stesmans, 2000), and MgO's barriers on GaN are 2.3 eV for holes and 0.1 for electrons, against a measured 1.2 and 2.8 (Supardan and colleagues, 2019)."], "quench_ps": 14.4, "partly_crystallised": false, "density_g_cm3": 4.17, "optical_permittivity_zz": 3.738, "gap_ev": {"r2scan": 4.516, "hse06": 5.647, "dielectric_dependent_pbe0": 6.591, "dielectric_dependent_pbe0_with_vibrations": 6.412}, "cations": {"Be": {"anions_around": 3.833, "median_bond_angstrom": 1.625}, "Zr": {"anions_around": 6.75, "median_bond_angstrom": 2.138}}, "largest_force_left_ev_angstrom": 0.035, "structure_from_learned_potential": {"lattice_angstrom": [[10.891, 0.0, 0.0], [0.0, 10.891, 0.0], [0.0, 0.0, 10.891]], "sites_fractional": [["O", 0.0448, 0.7357, 0.845], ["O", 0.2564, 0.4862, 0.1097], ["O", 0.1221, 0.0954, 0.5833], ["O", 0.3209, 0.7186, 0.6368], ["O", 0.4458, 0.5507, 0.7903], ["O", 0.9847, 0.3176, 0.5446], ["O", 0.6836, 0.1878, 0.7758], ["Zr", 0.039, 0.6899, 0.2668], ["Zr", 0.0724, 0.5144, 0.5708], ["Zr", 0.8321, 0.5075, 0.1141], ["O", 0.4333, 0.8527, 0.8093], ["O", 0.487, 0.229, 0.175], ["O", 0.2816, 0.6419, 0.9205], ["O", 0.1854, 0.8221, 0.3538], ["Be", 0.4435, 0.8066, 0.1551], ["O", 0.2193, 0.5161, 0.6749], ["Be", 0.7517, 0.5687, 0.3789], ["Be", 0.2958, 0.4013, 0.6298], ["Zr", 0.7861, 0.5784, 0.8144], ["Zr", 0.1054, 0.6108, 0.9768], ["O", 0.6706, 0.3756, 0.1238], ["Zr", 0.4955, 0.5787, 0.4029], ["Zr", 0.3382, 0.4525, 0.9279], ["Be", 0.2827, 0.2193, 0.8268], ["Zr", 0.8079, 0.2724, 0.6591], ["Zr", 0.8714, 0.0601, 0.1648], ["Be", 0.4482, 0.3354, 0.2853], ["O", 0.472, 0.5372, 0.0415], ["O", 0.9661, 0.9316, 0.5312], ["Be", 0.1873, 0.7614, 0.6346], ["Be", 0.2394, 0.3176, 0.4052], ["Be", 0.2173, 0.837, 0.0398], ["O", 0.0871, 0.5746, 0.3965], ["O", 0.2091, 0.3302, 0.5417], ["Zr", 0.475, 0.7018, 0.9202], ["Zr", 0.733, 0.7838, 0.2427], ["Be", 0.2485, 0.0215, 0.6546], ["O", 0.1466, 0.1783, 0.9018], ["O", 0.7035, 0.5444, 0.9806], ["O", 0.4217, 0.9072, 0.2712], ["Zr", 0.8273, 0.0726, 0.8498], ["O", 0.7609, 0.1985, 0.2354], ["Be", 0.1019, 0.8725, 0.8197], ["O", 0.6986, 0.8888, 0.3928], ["O", 0.132, 0.7479, 0.1092], ["Be", 0.1481, 0.4166, 0.1798], ["O", 0.6535, 0.8744, 0.6254], ["O", 0.6454, 0.6284, 0.2817], ["O", 0.9533, 0.9039, 0.2692], ["Zr", 0.3827, 0.0879, 0.2675], ["Be", 0.1046, 0.2365, 0.5652], ["O", 0.3715, 0.9577, 0.5851], ["Be", 0.766, 0.2684, 0.0942], ["Be", 0.995, 0.0294, 0.647], ["O", 0.7212, 0.9182, 0.8772], ["O", 0.5802, 0.7925, 0.0727], ["O", 0.871, 0.6898, 0.1606], ["O", 0.9169, 0.264, 0.815], ["Be", 0.5041, 0.2265, 0.4494], ["O", 0.319, 0.087, 0.0856], ["O", 0.7144, 0.4376, 0.7226], ["Be", 0.3414, 0.7875, 0.3288], ["Be", 0.5954, 0.4482, 0.0161], ["O", 0.3856, 0.689, 0.2276], ["O", 0.4182, 0.4888, 0.569], ["O", 0.1728, 0.9334, 0.942], ["O", 0.7424, 0.168, 0.9962], ["Be", 0.6286, 0.2754, 0.2265], ["Be", 0.6727, 0.8879, 0.01], ["O", 0.7727, 0.293, 0.4752], ["O", 0.3363, 0.2681, 0.9692], ["O", 0.1959, 0.8876, 0.7043], ["O", 0.2026, 0.0936, 0.3068], ["O", 0.6367, 0.7026, 0.8178], ["Zr", 0.9072, 0.3095, 0.3572], ["O", 0.1267, 0.3389, 0.3184], ["O", 0.554, 0.3497, 0.9074], ["Be", 0.2272, 0.1959, 0.0317], ["O", 0.3613, 0.8377, 0.0383], ["Zr", 0.0181, 0.3157, 0.955], ["O", 0.8389, 0.4705, 0.3083], ["O", 0.0042, 0.9893, 0.7937], ["Zr", 0.8173, 0.8253, 0.5332], ["O", 0.5142, 0.0864, 0.4125], ["O", 0.3446, 0.3312, 0.7505], ["O", 0.4492, 0.7538, 0.4399], ["Zr", 0.0819, 0.971, 0.3868], ["O", 0.9619, 0.0747, 0.006], ["Be", 0.6959, 0.8226, 0.7622], ["O", 0.9874, 0.1424, 0.2984], ["O", 0.8999, 0.3263, 0.1032], ["Be", 0.3738, 0.5534, 0.1672], ["O", 0.8416, 0.6937, 0.4043], ["Be", 0.1188, 0.2064, 0.2501], ["O", 0.1475, 0.4347, 0.9055], ["O", 0.0642, 0.7057, 0.6022], ["O", 0.1346, 0.265, 0.1159], ["O", 0.514, 0.1065, 0.9518], ["O", 0.0384, 0.5255, 0.1541], ["O", 0.8349, 0.7498, 0.7087], ["O", 0.4104, 0.4703, 0.2823], ["Be", 0.3501, 0.8472, 0.6863], ["Be", 0.6472, 0.3664, 0.4681], ["Be", 0.9804, 0.693, 0.7185], ["Be", 0.6185, 0.2048, 0.9081], ["O", 0.31, 0.0905, 0.7699], ["Be", 0.0789, 0.0468, 0.9132], ["O", 0.5627, 0.2863, 0.5702], ["O", 0.9407, 0.5429, 0.7006], ["Zr", 0.5303, 0.3883, 0.7186], ["O", 0.3644, 0.257, 0.3775], ["O", 0.9273, 0.5181, 0.9437], ["Zr", 0.5243, 0.9186, 0.4916], ["Zr", 0.3727, 0.993, 0.9131], ["Be", 0.3516, 0.5872, 0.6682], ["O", 0.6575, 0.5139, 0.4777], ["O", 0.5777, 0.3215, 0.3516], ["Be", 0.4376, 0.1919, 0.0422], ["O", 0.862, 0.0957, 0.6559], ["O", 0.7473, 0.9337, 0.1229]]}, "structure_after_r2scan": {"lattice_angstrom": [[10.864, 0.122, -0.085], [0.122, 10.91, 0.156], [-0.085, 0.156, 10.804]], "sites_fractional": [["O", 0.0475, 0.7386, 0.8432], ["O", 0.2523, 0.4888, 0.108], ["O", 0.1201, 0.1004, 0.5817], ["O", 0.3166, 0.7207, 0.634], ["O", 0.4471, 0.5512, 0.7899], ["O", 0.9832, 0.3228, 0.5454], ["O", 0.6817, 0.1924, 0.7787], ["Zr", 0.0407, 0.6962, 0.2625], ["Zr", 0.0699, 0.5179, 0.5694], ["Zr", 0.8293, 0.5107, 0.1164], ["O", 0.4298, 0.8519, 0.8067], ["O", 0.4859, 0.2273, 0.1746], ["O", 0.2809, 0.6424, 0.9174], ["O", 0.1939, 0.824, 0.3558], ["Be", 0.4461, 0.8037, 0.1562], ["O", 0.2188, 0.5186, 0.674], ["Be", 0.7507, 0.5659, 0.3816], ["Be", 0.296, 0.4041, 0.6281], ["Zr", 0.7845, 0.5787, 0.8118], ["Zr", 0.1058, 0.6096, 0.9773], ["O", 0.6702, 0.3754, 0.1272], ["Zr", 0.494, 0.5766, 0.3994], ["Zr", 0.3375, 0.4533, 0.9252], ["Be", 0.2822, 0.2204, 0.8257], ["Zr", 0.8067, 0.2766, 0.6588], ["Zr", 0.8708, 0.0572, 0.1641], ["Be", 0.4452, 0.3329, 0.2864], ["O", 0.4698, 0.5346, 0.0439], ["O", 0.9641, 0.9386, 0.5306], ["Be", 0.182, 0.7638, 0.6327], ["Be", 0.2407, 0.3186, 0.4052], ["Be", 0.2208, 0.8339, 0.0365], ["O", 0.0928, 0.5795, 0.3951], ["O", 0.2088, 0.3343, 0.5412], ["Zr", 0.4771, 0.6981, 0.9195], ["Zr", 0.7264, 0.7815, 0.2438], ["Be", 0.2462, 0.0255, 0.6515], ["O", 0.1463, 0.1796, 0.9003], ["O", 0.6989, 0.5433, 0.9785], ["O", 0.4273, 0.9046, 0.2696], ["Zr", 0.8283, 0.0736, 0.8504], ["O", 0.7609, 0.1949, 0.2373], ["Be", 0.1025, 0.8749, 0.8177], ["O", 0.6977, 0.8872, 0.3917], ["O", 0.1343, 0.7475, 0.1067], ["Be", 0.1456, 0.4197, 0.182], ["O", 0.6582, 0.8785, 0.6259], ["O", 0.6445, 0.6234, 0.2786], ["O", 0.96, 0.8995, 0.2722], ["Zr", 0.3853, 0.0862, 0.2682], ["Be", 0.1045, 0.242, 0.5657], ["O", 0.3679, 0.9594, 0.58], ["Be", 0.7676, 0.2702, 0.0981], ["Be", 0.9923, 0.0335, 0.6449], ["O", 0.7235, 0.9191, 0.8776], ["O", 0.5842, 0.7916, 0.0737], ["O", 0.8674, 0.6918, 0.1621], ["O", 0.9157, 0.2648, 0.8171], ["Be", 0.5063, 0.222, 0.4516], ["O", 0.3214, 0.0838, 0.0842], ["O", 0.7116, 0.4396, 0.7229], ["Be", 0.3447, 0.788, 0.3315], ["Be", 0.5942, 0.4465, 0.0174], ["O", 0.3885, 0.6866, 0.2311], ["O", 0.4167, 0.4887, 0.5696], ["O", 0.1764, 0.9336, 0.9392], ["O", 0.7467, 0.1696, 0.0008], ["Be", 0.627, 0.2717, 0.2269], ["Be", 0.6752, 0.8875, 0.01], ["O", 0.7726, 0.2864, 0.4729], ["O", 0.3349, 0.2678, 0.9685], ["O", 0.1926, 0.8901, 0.6998], ["O", 0.2062, 0.0916, 0.3067], ["O", 0.636, 0.7066, 0.8155], ["Zr", 0.9058, 0.3047, 0.3551], ["O", 0.1255, 0.3361, 0.317], ["O", 0.5529, 0.3488, 0.9112], ["Be", 0.2274, 0.1946, 0.0301], ["O", 0.3643, 0.8326, 0.0372], ["Zr", 0.0166, 0.3187, 0.9563], ["O", 0.8401, 0.47, 0.3116], ["O", 0.0046, 0.9926, 0.7935], ["Zr", 0.8215, 0.8258, 0.5324], ["O", 0.5193, 0.0838, 0.413], ["O", 0.3453, 0.3317, 0.7504], ["O", 0.4544, 0.7504, 0.4436], ["Zr", 0.0869, 0.971, 0.3893], ["O", 0.9649, 0.0722, 0.0075], ["Be", 0.6992, 0.8254, 0.7634], ["O", 0.99, 0.139, 0.2968], ["O", 0.9001, 0.3284, 0.1085], ["Be", 0.3706, 0.552, 0.1673], ["O", 0.836, 0.6895, 0.4103], ["Be", 0.1197, 0.2046, 0.2498], ["O", 0.1454, 0.4359, 0.9042], ["O", 0.058, 0.71, 0.5992], ["O", 0.1359, 0.264, 0.1145], ["O", 0.5165, 0.105, 0.9531], ["O", 0.0364, 0.5275, 0.1546], ["O", 0.8358, 0.7508, 0.7122], ["O", 0.4031, 0.4672, 0.2854], ["Be", 0.3451, 0.8479, 0.683], ["Be", 0.6464, 0.3619, 0.4661], ["Be", 0.9801, 0.6937, 0.7201], ["Be", 0.6199, 0.2053, 0.9127], ["O", 0.3101, 0.0922, 0.7676], ["Be", 0.0804, 0.0481, 0.913], ["O", 0.5641, 0.284, 0.571], ["O", 0.9412, 0.5444, 0.7019], ["Zr", 0.5304, 0.3857, 0.7185], ["O", 0.3642, 0.2527, 0.3793], ["O", 0.9249, 0.5209, 0.9451], ["Zr", 0.5254, 0.9155, 0.494], ["Zr", 0.3758, 0.9917, 0.9125], ["Be", 0.3505, 0.589, 0.6662], ["O", 0.6567, 0.5069, 0.4768], ["O", 0.5763, 0.3175, 0.3508], ["Be", 0.4372, 0.1883, 0.0416], ["O", 0.8582, 0.0997, 0.6567], ["O", 0.7475, 0.9334, 0.1239]]}, "run_times": ["r²SCAN and HSE06 on the channel's crystal in our DFT code (8 atoms): 8 s on 16 vCPUs (Intel Xeon).", "melt, quench and vibrations of the glass with PET-MAD, 6 runs (120 atoms): 2,564 to 3,360 s each on 4 vCPUs (AMD EPYC).", "r²SCAN relaxation of the glass in our DFT code, 6 runs (120 atoms): 174 to 343 s each on 16 vCPUs (AMD EPYC, Intel Xeon).", "levels of the glass in our DFT code, once with HSE06 and twice with dielectric-dependent PBE0, 6 runs (120 atoms): 174 to 747 s each on 16 vCPUs (AMD EPYC, Intel Xeon).", "melt and quench of the insulator on the channel with PET-MAD, 10 runs (288 atoms): 1,456 to 3,113 s each on 16 vCPUs (AMD EPYC).", "r²SCAN relaxation of the stack in our DFT code, 10 runs (384 atoms): 166 to 256 s each on 16 vCPUs (AMD EPYC, Intel Xeon)."]}